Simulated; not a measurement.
{"title": "the first reaction of H₂O₂ near the Si–Si back bond of (*Si)₂SiF₂, on Si(100)-(2×1), with one H on each dimer atom (after 1 HF)", "sort": "an etchant's first reaction at a bond", "process": "chemical etching, by neutral molecules or atoms in a vacuum, with no ions, light or solvent", "equation": "the surface + H₂O₂(g) → H₂O (near the surface, with no covalent bond to it) + O (on its neighbour Si41 and the site's own Si49), with the surface's Si41–Si49 (the named bond) parted", "notation": "A star marks an atom that is bound to the rest of the solid, a dot a dangling bond, and (g) one molecule or atom in the gas.", "surface": "Si(100)-(2×1), with one H on each dimer atom. On the reacting Si atom, F took the place of H. The surface had already been through (*Si)₂(*SiH)SiF + HF(g) → (*Si)₂SiF₂ + *SiH₂. Each earlier step gave the lowest such product that a search found, whatever its barrier.", "molecules": ["H₂O₂, hydrogen peroxide"], "method": {"slab": "The slab was cut from the bulk crystal, with 7 atomic layers and an H-capped back. The lowest 2 layers and their H are held. For this record DFT relaxed all but the 32 held atoms of the slab's 82 (Si₅₆H₂₄F₂), in a periodic cell of 10.87 by 10.87 Å at 90° (1.18 nm²) that is 25 Å high.", "dft": "Plane-wave PAW DFT, with a cutoff of 570 eV (around which the plane waves fade out), a 2×2 mesh of k-points shifted from Γ by 0.5 and 0.5 of a step, Gaussian smearing of 0.01 eV and a dipole correction. Each gas is one molecule in a box, at the same cutoff. Structures were converged on r²SCAN+rVV10's own forces, to 0.03 eV/Å unless a doubt says otherwise, by our optimiser, in which a learned potential only chooses the next point. Each energy is then a single point with a search for lower electronic states, magnetic ones included. The values in HSE06-D3(BJ), rev-vdW-DF2 and RPBE are such single points on r²SCAN+rVV10's structures, and not those methods' own minima or saddles. RPBE has no dispersion term, so can put a state that dispersion binds, as it does a large adsorbed molecule, far too high.", "search": "Paths were searched with the potential PET-MAD (PET-MAD-S 1.6, learned from r²SCAN without spin), with D3(BJ) added. From 5 choices of reacting atoms it relaxed 163 poses with the bonds half made, tried to climb from 27 of them to saddles, and drove the bonds from 10 other starts, and found 23 paths, repeats included. The choices were of these sorts: end on; side on. 6 of the lowest paths were then tried in DFT. The record gives one that runs downhill from the gas if there is one, and otherwise the lowest, preferring those without side reactions. Each saddle has a negative curvature in DFT, and was followed down on both sides. A lower path, or another reaction altogether, may exist. Any barrier between the gas and the path's start wasn't searched for in DFT. Beside those counts, a second search from 40 new starts, with another learned potential, offered DFT no further path. Paths that begin after some other reaction were refused.", "clusters": "A value “on a cluster” is the slab's in HSE06-D3(BJ), plus the named method's less HSE06-D3(BJ)'s on H14F2O2Si6, which is cut from each structure around the reacting atoms, with H on its 11 cut bonds. A gas is its own cluster. Those runs are the DFT code's, all-electron and scalar-relativistic, with the functionals in x2c-TZVPPall with added diffuse functions, and with no counterpoise correction. CCSD(T) is on restricted Hartree–Fock orbitals, with a frozen core and frozen natural orbitals, in x2c-TZVPPall, and MP2 adds the step to x2c-QZVPPall with diffuse functions, without extrapolating. Whatever the cluster leaves out, such as most of a molecule's binding by dispersion, stays the hybrid's. As a test of the cut, the change from r²SCAN+rVV10 to HSE06-D3(BJ) in the barrier differs by 0.01 eV between cluster and slab, or 2% of that value.", "zero_point_terms": "They are harmonic, from the vibrations of 9 atoms at and around the reacting bonds, with all the others held.", "warnings": "The optimiser's points go through the program's interface for dynamics, which can warn of a trajectory's energy whenever the search jumps to an unrelated structure. A real change of electronic state at a given structure shows against its single point, and is then listed as a doubt."}, "known_errors": ["Where 17 saddles from the same search were set against experiments, mostly for small molecules on silicon and metals, r²SCAN+rVV10's energy from the gas was off by 0.38 eV on average (70% of their mean size), and too low in 16. Against seven measured activation energies of eliminations from silanes, halodisilanes and germanes in the gas, r²SCAN+rVV10 with zero-point terms was off by 0.18 eV on average (8%), and missed our mark on the changes between like reactions (0.28 eV off, or about 100% of their mean size). On those molecules ωB97M-V (7%) and CCSD(T) (5%) met our marks. The highest step of one atom's removal didn't predict the measured activation energies of eight whole etches of Si and SiO₂, and missed our mark. Three of those, all by halogens or their atoms, had a stage for which no path to a stable product was found, and the other five were off by 0.8 eV on average (about 80%).", "In a random 44 steps with a whole barrier, a harder search from another seed moved that by a mean 0.04 eV (3%), and lowered no highest saddle by over 0.05 eV, but in two it found only a barrier 0.3 or 0.5 eV (5 or 48%) higher. Of eight with a partial or stray path, it lowered one by 1.05 eV (75% of those barriers' mean). Of 11 with no barrier, it gave a saddle in one. ", "Energies are electronic ones, extrapolated to no smearing, with no zero-point, thermal or entropy terms and no spin–orbit coupling. They hold for this slab and coverage, and the slab's size wasn't varied for this case.", "A surface that earlier steps prepared may not be in its lowest form. ", "Only this bond was searched, so the etchant may react more easily at another. "], "doubts": ["This is the flat monohydride, whereas a wafer that was last cleaned in HF is rougher and richer in H.", "Some of these results are doubtful; see the notes after them."], "reacting_bonds": {"mechanism_searched": "A search for the cleavage of just this bond found no path from the whole etchant and surface. So this one asked only for one O–O bond's parting beside it, and the equation tells what followed.", "how_the_search_began": "end on", "bonds_to_break": ["O83–O84"], "pairs_that_the_search_drew_together": ["Si49–O83"]}, "outcome": "One saddle was found on the path.", "values": [{"quantity": "barrier", "definition": "The energy of the saddle less that of the path's start.", "eV": {"r²SCAN+rVV10": 0.47, "CCSD(T) on a cluster": 0.9, "HSE06-D3(BJ)": 0.84, "rev-vdW-DF2": 0.37, "RPBE": 0.48, "ωB97M-V on a cluster": 1.08}, "agreement": "The slab's 3 methods with dispersion span 0.47 eV, or 100% of r²SCAN+rVV10's value.", "zero_point_term_to_add_eV": {"r²SCAN+rVV10": -0.05}}, {"quantity": "saddle's energy from the gas", "definition": "The energy of the saddle less that of the reactants apart. It's negative where the saddle lies below the gas's level.", "eV": {"r²SCAN+rVV10": 0.12, "CCSD(T) on a cluster": 0.61, "HSE06-D3(BJ)": 0.56, "rev-vdW-DF2": 0.09, "RPBE": 0.64, "ωB97M-V on a cluster": 0.78}, "agreement": "The slab's 3 methods with dispersion agree on the sign, and span 0.47 eV, or 392% of r²SCAN+rVV10's value. RPBE, without dispersion, has the same sign as r²SCAN+rVV10.", "zero_point_term_to_add_eV": {"r²SCAN+rVV10": -0.01}}, {"quantity": "reverse barrier", "definition": "The energy of the saddle less that of the path's end.", "eV": {"r²SCAN+rVV10": 5.76, "CCSD(T) on a cluster": 6.36, "HSE06-D3(BJ)": 6.0, "rev-vdW-DF2": 5.31, "RPBE": 5.16, "ωB97M-V on a cluster": 6.51}, "agreement": "The slab's 3 methods with dispersion span 0.69 eV, or 12% of r²SCAN+rVV10's value.", "zero_point_term_to_add_eV": {"r²SCAN+rVV10": -0.05}}, {"quantity": "largest rise", "definition": "Each method's own largest rise from one state to a later one, between the reactants and the products, among the states that it calculated. In r²SCAN+rVV10 it's from the path's start to the saddle.", "eV": {"r²SCAN+rVV10": 0.47, "CCSD(T) on a cluster": 0.9, "HSE06-D3(BJ)": 0.84, "rev-vdW-DF2": 0.37, "RPBE": 0.64, "ωB97M-V on a cluster": 1.08}, "agreement": "The slab's 3 methods with dispersion span 0.47 eV, or 100% of r²SCAN+rVV10's value.", "zero_point_term_to_add_eV": {"r²SCAN+rVV10": -0.05}}, {"quantity": "adsorption energy", "definition": "The energy of the path's start less that of the reactants apart. It's negative where the gas binds, before it reacts. Only places near the reacting sites were searched.", "eV": {"r²SCAN+rVV10": -0.35, "CCSD(T) on a cluster": -0.29, "HSE06-D3(BJ)": -0.27, "rev-vdW-DF2": -0.28, "RPBE": 0.15, "ωB97M-V on a cluster": -0.3}, "agreement": "The slab's 3 methods with dispersion agree on the sign, and span 0.08 eV, or 23% of r²SCAN+rVV10's value. RPBE, without dispersion, has the opposite sign to r²SCAN+rVV10.", "zero_point_term_to_add_eV": {"r²SCAN+rVV10": 0.04}}, {"quantity": "reaction energy", "definition": "The energy of the path's end less that of the reactants apart. It's negative where the step releases energy. The product is the minimum in which this path ends, and may not be the lowest.", "eV": {"r²SCAN+rVV10": -5.64, "CCSD(T) on a cluster": -5.75, "HSE06-D3(BJ)": -5.44, "rev-vdW-DF2": -5.22, "RPBE": -4.52, "ωB97M-V on a cluster": -5.73}, "agreement": "The slab's 3 methods with dispersion agree on the sign, and span 0.42 eV, or 7% of r²SCAN+rVV10's value. RPBE, without dispersion, has the same sign as r²SCAN+rVV10.", "zero_point_term_to_add_eV": {"r²SCAN+rVV10": 0.04}}], "rate_constants": {"about": "log₁₀ of rates in s⁻¹ over one saddle at one site, by harmonic transition-state theory. Each takes its method's energies, and r²SCAN+rVV10's quantum vibrations of the atoms that the zero-point terms cover, with those under 50 cm⁻¹ raised to that. The spread is that of the methods with dispersion. It isn't the whole error, since tunnelling, other paths, anharmonic motion and the other atoms' entropy are left out. None is given where a barrier is too low for the theory, or from a molecule that the method binds by under 3kT. They haven't been checked against measurements, and aren't rates of growth or etching.", "tables": [{"of": "From the gas over the saddle. It's for a free site and an ideal gas at 1 Torr, and holds while adsorbed molecules mostly desorb again. None is given where they would mostly fill the site.", "rates": [{"celsius": 25, "log10_per_second": {"r²SCAN+rVV10": -0.4, "CCSD(T) on a cluster": -8.6, "HSE06-D3(BJ)": -7.8, "rev-vdW-DF2": 0.2, "RPBE": -9.0, "ωB97M-V on a cluster": -11.4}, "spread_in_decades": 11.6}, {"celsius": 250, "log10_per_second": {"r²SCAN+rVV10": 0.6, "CCSD(T) on a cluster": -4.0, "HSE06-D3(BJ)": -3.6, "rev-vdW-DF2": 1.0, "RPBE": -4.3, "ωB97M-V on a cluster": -5.7}, "spread_in_decades": 6.7}, {"celsius": 600, "log10_per_second": {"r²SCAN+rVV10": 1.4, "CCSD(T) on a cluster": -1.4, "HSE06-D3(BJ)": -1.1, "rev-vdW-DF2": 1.6, "RPBE": -1.6, "ωB97M-V on a cluster": -2.4}, "spread_in_decades": 4.0}]}, {"of": "From the path's start over the saddle. The molecule can desorb instead, so this doesn't rank gases by how readily they react.", "rates": [{"celsius": 25, "log10_per_second": {"r²SCAN+rVV10": 4.9, "CCSD(T) on a cluster": -2.4, "HSE06-D3(BJ)": -1.3, "rev-vdW-DF2": 6.5, "RPBE": null, "ωB97M-V on a cluster": -5.5}, "spread_in_decades": 12.0}, {"celsius": 250, "log10_per_second": {"r²SCAN+rVV10": 7.9, "CCSD(T) on a cluster": 3.8, "HSE06-D3(BJ)": 4.4, "rev-vdW-DF2": 8.9, "RPBE": null, "ωB97M-V on a cluster": 2.0}, "spread_in_decades": 6.9}, {"celsius": 600, "log10_per_second": {"r²SCAN+rVV10": 9.6, "CCSD(T) on a cluster": 7.1, "HSE06-D3(BJ)": 7.5, "rev-vdW-DF2": 10.2, "RPBE": null, "ωB97M-V on a cluster": 6.0}, "spread_in_decades": 4.2}]}, {"of": "Backwards from the path's end over the saddle.", "rates": [{"celsius": 25, "log10_per_second": {"r²SCAN+rVV10": -84.4, "CCSD(T) on a cluster": -94.6, "HSE06-D3(BJ)": -88.5, "rev-vdW-DF2": -76.8, "RPBE": -74.2, "ωB97M-V on a cluster": -97.1}, "spread_in_decades": 20.3}, {"celsius": 250, "log10_per_second": {"r²SCAN+rVV10": -42.9, "CCSD(T) on a cluster": -48.7, "HSE06-D3(BJ)": -45.2, "rev-vdW-DF2": -38.6, "RPBE": -37.1, "ωB97M-V on a cluster": -50.1}, "spread_in_decades": 11.5}, {"celsius": 600, "log10_per_second": {"r²SCAN+rVV10": -20.8, "CCSD(T) on a cluster": -24.3, "HSE06-D3(BJ)": -22.2, "rev-vdW-DF2": -18.2, "RPBE": -17.3, "ωB97M-V on a cluster": -25.1}, "spread_in_decades": 6.9}]}]}, "states": {"about": "All of these are r²SCAN+rVV10's, unless a key names another method. An atom's number is its place in the cell, and a bonded neighbour is any atom within about 1.3 times the sum of the covalent radii, which at a saddle can be a mere contact. Energies count from the surface before the step, with any arriving gas far away. An imaginary wavenumber is from DFT's curvature along a direction that the optimiser's model gave, so its size is a lower limit. Stiff vibrations are the harmonic ones above 1300 cm⁻¹, of the atoms around the reacting bonds alone. Bader's charges are left out where their basins were doubtful, and on a slab with covalent bonds between like atoms, where their signs can mislead. Löwdin's are on another scale, and are too positive by the electrons that their orbitals miss, as their mean shows. A slab's gap and edges are those of the whole thin slab at its k-points, surface states and underside included, so they aren't the material's own. Those points omit Γ, so they can overstate even the slab's gap, and serve only to compare states. Where a molecule has no bound empty level, its LUMO is a state of its box. The dipole is the whole cell's, and is positive where its positive end is on top.", "in_order": [{"state": "the surface before the step", "is": "a minimum", "bonded_neighbours_Å": {"Si49": "F81 1.60, F80 1.61, Si48 2.34, Si41 2.34"}, "loewdin_charges_e": {"Si49": 1.23, "mean of all atoms": 0.04}, "gap_eV": {"r²SCAN+rVV10": 1.71, "HSE06-D3(BJ)": 2.15}, "band_edges_from_the_vacuum_eV": {"r²SCAN+rVV10": {"highest_filled": -5.43, "lowest_empty": -3.72}, "HSE06-D3(BJ)": {"highest_filled": -5.69, "lowest_empty": -3.54}}, "dipole_e_Å": -0.1}, {"state": "the arriving gas", "is": "a molecule of H₂O₂", "lengths_Å": {"O83–O84": 1.45}, "stiff_vibrations_per_cm": [1335, 1441, 3756, 3760], "bonded_neighbours_Å": {"O83": "H85 0.97, O84 1.45", "O84": "H86 0.97, O83 1.45"}, "loewdin_charges_e": {"O83": -0.36, "O84": -0.36, "mean of all atoms": 0.04}, "homo_lumo_gap_eV": {"r²SCAN+rVV10": 5.96, "HSE06-D3(BJ)": 7.36}}, {"state": "the path's start", "is": "a minimum", "energy_eV": -0.35, "lengths_Å": {"O83–O84": 1.45, "Si49–O83": 3.41}, "stiff_vibrations_per_cm": [1337, 1427, 3686, 3731], "bonded_neighbours_Å": {"Si49": "F81 1.60, F80 1.62, Si41 2.34, Si48 2.34", "O83": "H85 0.97, O84 1.45", "O84": "H86 0.97, O83 1.45"}, "loewdin_charges_e": {"Si49": 1.21, "O83": -0.36, "O84": -0.35, "mean of all atoms": 0.04}, "gap_eV": {"r²SCAN+rVV10": 1.71, "HSE06-D3(BJ)": 2.15}, "dipole_e_Å": -0.09}, {"state": "the saddle", "is": "a saddle", "energy_eV": 0.12, "lengths_Å": {"O83–O84": 1.67, "Si49–O83": 1.85}, "imaginary_wavenumber_per_cm": 302, "stiff_vibrations_per_cm": [3573, 3703], "bonded_neighbours_Å": {"Si49": "F81 1.60, F80 1.62, O83 1.85, Si48 2.41, Si41 2.52", "O83": "H85 0.98, Si49 1.85", "O84": "H86 0.97"}, "loewdin_charges_e": {"Si49": 1.34, "O83": -0.39, "O84": -0.43, "mean of all atoms": 0.04}, "gap_eV": {"r²SCAN+rVV10": 1.1, "HSE06-D3(BJ)": 1.61}, "dipole_e_Å": -0.2}, {"state": "the path's end", "is": "a minimum", "energy_eV": -5.64, "lengths_Å": {"O83–O84": 3.03, "Si49–O83": 1.61}, "stiff_vibrations_per_cm": [1633, 3767, 3856], "bonded_neighbours_Å": {"Si49": "F81 1.59, F80 1.60, O83 1.61, Si48 2.29", "O83": "Si49 1.61, Si41 1.67", "O84": "H85 0.96, H86 0.96"}, "loewdin_charges_e": {"Si49": 1.6, "O83": -0.8, "O84": -0.71, "mean of all atoms": 0.04}, "gap_eV": {"r²SCAN+rVV10": 1.87, "HSE06-D3(BJ)": 2.31}, "dipole_e_Å": -0.14, "other_bonds_since_the_reactants": "Si41–O83 and O84–H85 formed, and Si41–Si49 and O83–H85 parted"}]}, "structures": {"about": "Positions in Å of the reacting groups and the atoms that hold them, with the vacuum along +z. The minima and saddles are r²SCAN+rVV10's. The slab is periodic in its plane, so two bonded atoms may be printed a cell apart.", "the path's start": "Si41 4.14 6.79 13.75; Si48 1.39 4.00 13.71; Si49 2.61 5.53 15.00; F80 1.47 6.52 15.58; F81 3.25 4.93 16.33; O83 3.34 8.35 16.77; O84 2.10 8.53 17.50; H85 3.87 7.86 17.42; H86 1.54 7.90 17.03", "the saddle": "Si41 4.09 6.76 13.75; Si48 1.45 4.06 13.71; Si49 2.45 5.60 15.28; F80 0.95 6.02 15.73; F81 3.07 4.66 16.40; O83 2.94 7.19 16.09; O84 2.40 7.64 17.61; H85 3.89 7.29 16.31; H86 1.50 7.84 17.31", "the path's end": "Si41 4.23 6.82 13.78; Si48 1.27 3.94 13.65; Si49 2.21 5.09 15.39; F80 1.13 6.09 16.02; F81 2.59 4.15 16.62; O83 3.52 5.95 15.02; O84 2.85 8.48 16.54; H85 3.48 7.76 16.62; H86 1.99 8.05 16.65"}, "notes_on_the_results": {"doubts": ["By the path's end, Si41–Si49 and O83–H85 parted too. The search didn't ask for that, and the energies include it."]}, "run_times": ["r²SCAN+rVV10 relaxation, with the learned potential PET-MAD choosing the steps, 12 runs (80 to 86 atoms): 23 to 118 s each on 16 vCPUs (AMD EPYC, Intel Xeon).", "r²SCAN+rVV10 single point, with a search for lower electronic states, 15 runs (80 to 86 atoms): 44 to 147 s each on 16 vCPUs (AMD EPYC, Intel Xeon).", "search for the lowest product with the learned potential PET-MAD and D3(BJ), 2 runs (82 to 86 atoms): 173 to 306 s each on 16 vCPUs (Intel Xeon).", "r²SCAN+rVV10 relaxation of a molecule in the DFT code, with the learned potential PET-MAD choosing the steps, 2 runs (2 to 4 atoms): 11 to 28 s each on 8 vCPUs (AMD EPYC).", "r²SCAN+rVV10 single point of a molecule in the DFT code, with a search for lower electronic states, 2 runs (2 to 4 atoms): 17 to 27 s each on 8 vCPUs (AMD EPYC).", "relaxations with the learned potential PET-MAD and D3(BJ) (82 atoms): 130 s on 8 vCPUs (AMD EPYC).", "search for the step's paths with the learned potential PET-MAD and D3(BJ), 2 runs (86 atoms): 2,043 to 4,471 s each on 16 vCPUs (AMD EPYC).", "starts for a second search with the learned potential PET-MAD and D3(BJ), 2 runs (86 atoms): 191 to 337 s each on 8 vCPUs (AMD EPYC, Intel Xeon).", "searches for saddles and their ends with a learned potential, and not DFT, 2 runs (86 atoms): 91 to 344 s each on one shared H100.", "rev-vdW-DF2 single point of a molecule in the DFT code, with a search for lower electronic states (4 atoms): 20 s on 8 vCPUs (AMD EPYC).", "RPBE single point of a molecule in the DFT code, with a search for lower electronic states (4 atoms): 10 s on 8 vCPUs (AMD EPYC).", "HSE06-D3(BJ) single point of a molecule in the DFT code, with a search for lower electronic states (4 atoms): 17 s on 8 vCPUs (AMD EPYC).", "ωB97M-V single point of a molecule in the DFT code, with a search for lower electronic states (4 atoms): 41 s on 8 vCPUs (AMD EPYC).", "rev-vdW-DF2 single point, with a search for lower electronic states, 4 runs (82 to 86 atoms): 33 to 49 s each on 16 vCPUs (AMD EPYC, Intel Xeon).", "RPBE single point, with a search for lower electronic states, 4 runs (82 to 86 atoms): 25 to 68 s each on 16 vCPUs (AMD EPYC, Intel Xeon).", "HSE06-D3(BJ) single point, with a search for lower electronic states (82 atoms): 16 s on one H100.", "ωB97M-V single point, with a search for lower electronic states, 2 runs (82 to 86 atoms): 35 to 40 s each on one H100.", "HSE06-D3(BJ) single point, with a search for lower electronic states, 2 runs (82 to 86 atoms): 15 to 17 s each on one H200.", "r²SCAN+rVV10 force constants by finite differences in the DFT code, 6 runs (82 to 86 atoms): 284 to 765 s each on 16 vCPUs (AMD EPYC).", "r²SCAN+rVV10 force constants by finite differences in the DFT code (4 atoms): 91 s on 8 vCPUs (AMD EPYC).", "r²SCAN+rVV10 search for saddles and their ends in the DFT code, with the learned potential PET-MAD choosing the steps (86 atoms): 1,010 s on 16 vCPUs (AMD EPYC).", "rev-vdW-DF2 single points on 3 structures in the DFT code, with a search for lower electronic states (86 atoms): 175 s on 16 vCPUs (AMD EPYC).", "RPBE single points on 3 structures in the DFT code, with a search for lower electronic states (86 atoms): 146 s on 16 vCPUs (AMD EPYC).", "HSE06-D3(BJ) single points on 3 structures in the DFT code, with a search for lower electronic states (86 atoms): 72 s on one H200.", "single points of a molecule or a capped cluster in HSE06-D3(BJ), ωB97M-V, r²SCAN+rVV10, in a triple-zeta basis, in the DFT code, 5 runs (4 to 24 atoms): 6 to 49 s each on 8 vCPUs (AMD EPYC).", "CCSD(T) of a molecule or a capped cluster in a triple-zeta basis, with MP2 in a quadruple-zeta one, in the DFT code (20 atoms): 130 s on 16 vCPUs (AMD EPYC).", "CCSD(T) of a molecule or a capped cluster in a triple-zeta basis, with MP2 in a quadruple-zeta one, in the DFT code (4 atoms): 8 s on 8 vCPUs (AMD EPYC).", "CCSD(T) of a molecule or a capped cluster in a triple-zeta basis, with MP2 in a quadruple-zeta one, in the DFT code, 3 runs (24 atoms): 84 to 123 s each on 32 vCPUs (AMD EPYC).", "search for open lines to the bond with the learned potential PET-MAD and D3(BJ) (86 atoms): 843 s on 16 vCPUs (AMD EPYC).", "r²SCAN+rVV10 search for a direct attack in the DFT code, with the learned potential PET-MAD choosing the steps (86 atoms): 794 s on 16 vCPUs (Intel Xeon).", "search for an intact product with the learned potential PET-MAD and D3(BJ) (86 atoms): 537 s on 16 vCPUs (AMD EPYC).", "HSE06-D3(BJ) single point, with a search for lower electronic states (86 atoms): 465 s on 16 vCPUs (Intel Xeon).", "ωB97M-V single point, with a search for lower electronic states (86 atoms): 1,162 s on 16 vCPUs (Intel Xeon)."]}